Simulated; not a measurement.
{"formula": "Er5Tl3", "space_group": "I4/mcm", "property": "plasma frequency and Fermi velocity", "method": {"name": "r²SCAN", "program": "Our DFT code and BoltzTraP2 26.3.1", "known_error": "In our tests on 28 metals, its plasma frequencies missed the measured ones by 13% in the median and were mostly too high, most of all in the magnets Fe and FeSn, at 1.7 and 2.6 times the measured."}, "notes": ["BoltzTraP2 interpolated the bands from 851 irreducible k-points. The sums over the Fermi surface are at 300 K, without spin–orbit coupling. The plasma frequency is Drude's, unscreened. All electrons are taken to have one mean free path λ, which isn't calculated. Correlations that make electrons heavier are left out.", "The remaining notes are on the crystal's structure and ground state.", "Er is calculated as trivalent, with its 4f electrons held in the core, so their moment and levels are left out. Its PAW file is pslibrary's, regenerated with an added f projector that was set by agreement with VASP.", "The ground state's values with spin–orbit coupling are our DFT code's without it, plus the changes that VASP finds in r²SCAN, since our DFT code can't add it with our PAW files that hold 4f electrons in the core."], "values": {"plasma_frequency_eV": 1.3, "rms_fermi_velocity_1e5_m_per_s": 2.2, "resistivity_times_mean_free_path_1e-16_ohm_m2": 72.3, "lowest_plasma_frequency_eV": 1.2, "highest_plasma_frequency_eV": 1.48, "resistivity_times_mean_free_path_along_best_axis_1e-16_ohm_m2": 56.7, "resistivity_times_mean_free_path_along_worst_axis_1e-16_ohm_m2": 83.8}, "structure": {"cell": {"a": 7.928, "c": 14.146}, "sites": [["Er", "4c", 0, 0, 0], ["Er", "16l", 0.1604, 0.6604, 0.1512], ["Tl", "4a", 0, 0, 0.25], ["Tl", "8h", 0.3646, 0.8646, 0]], "relaxed_in": "r²SCAN", "starting_structure": "a calculated one from the Materials Project"}, "ground_state": {"method": "r²SCAN", "program": "our DFT code", "energy_above_hull_meV_per_atom": 27, "magnetic_order_without_4f_moments": "none"}, "notes_on_the_results": {"notes": ["The plasma frequency is 1.20 eV in the ab plane and 1.48 along c, with a root mean square of 1.30. On their own k-mesh, these sums have 0.37 states per eV and atom at the Fermi level.", "The resistivity times λ is 83.8 × 10⁻¹⁶ Ω m² in the ab plane and 56.7 along c, with a harmonic mean of 72.3.", "The remaining notes are on the crystal's structure and ground state.", "Another structure of this formula, one from the Materials Project in space group P6_3/mcm, lies 19 meV per atom below the crystal."]}, "run_times": {"this_property": ["Our DFT code, r²SCAN single point with band energies, 9 runs (16 atoms, 5×5×5 k-mesh): from 14 s (bands at 27 k-points) to 77 s (bands at 851 k-points) on 16 vCPUs (AMD EPYC), summing to 5.7 min.", "BoltzTraP2, band interpolation and Boltzmann transport, 5 runs (16 atoms): from 3 s (10 bands, 27 irreducible k-points) to 8 s (11 bands, 851 irreducible k-points) on 4 vCPUs (AMD EPYC), summing to 20 s.", "Together these used 92 vCPU-minutes."]}}